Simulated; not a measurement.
{"formula": "Cu3Ti3NbO12", "space_group": "R-3", "property": "band gap", "method": {"name": "HSE06, without phonons or spin–orbit coupling", "program": "dft", "known_error": "In our tests on nine magnetic oxides of copper, HSE06's gap was always wider than the measured one, by 1.4 eV on average."}, "notes": ["Whether the gap is direct is judged in the zone of the magnetic cell, which is twice as large as the crystal's primitive cell and folds its bands.", "HSE06 can hold up moments and open a false gap in a compound of more than divalent copper that is really a metal.", "The remaining notes are on the crystal's structure and ground state.", "Without a U, r²SCAN can turn an insulating oxide or halide with moments into a metal.", "r²SCAN can give a metal moments that are too large, or that the real one lacks, and can choose the wrong order."], "caution": "The crystal's structure or ground state is in some doubt; see the notes after the results.", "values": {"band_gap_eV": 0.76, "gap_type": "indirect", "least_direct_gap_eV": 1.23, "sizes_of_the_largest_moments_within_atomic_spheres_μB": {"Cu": 0.73}}, "structure": {"cell": {"a": 10.466, "c": 6.35}, "sites": [["Cu", "9d", 0.5, 0, 0.5], ["Ti", "9e", 0.5, 0, 0], ["Nb", "3a", 0, 0, 0], ["O", "18f", 0.0144, 0.1646, 0.1727], ["O", "18f", 0.0447, 0.2697, 0.5891]], "relaxed_in": "r²SCAN", "starting_structure": "a calculated one from the Materials Project"}, "ground_state": {"method": "r²SCAN", "program": "dft", "energy_above_hull_meV_per_atom": 53, "band_gap_eV": 0.0, "magnetic_order": "antiferromagnetic"}, "notes_on_the_results": {"notes": ["The structure was relaxed as a metal's, since r²SCAN leaves it no gap.", "The remaining notes are on the crystal's structure and ground state.", "In its magnetic order, a distortion strains the crystal by up to 1.1% and shifts atoms by up to 0.04 Å, which is averaged out in the structure that is given."]}, "run_times": {"this_property": ["HSE06 single point with band energies, 3 runs (38 atoms, 48 k-points, spin-polarised): from 2.5 min to 3.0 min (both of those: bands at 4 k-points) on 32 vCPUs (AMD EPYC), summing to 8.4 min.", "PBEsol+U single point, 2 runs (38 atoms, 8 k-points, spin-polarised): 24 to 29 s each on 4 vCPUs (AMD EPYC).", "PBEsol+U search for the lowest filling of the orbitals (38 atoms, 8 k-points, spin-polarised, light settings): 83 s on 4 vCPUs (AMD EPYC).", "Together these used 4.6 vCPU-hours."]}}